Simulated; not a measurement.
{"formula": "Ba6Bi2PTe", "space_group": "P2_1/c", "property": "magnetic ground state among collinear orders", "method": {"name": "r²SCAN+rVV10", "program": "dft", "known_error": "On metals with no moment on V to Ni or in an f shell in our tests, it told rightly whether a magnet has a net moment or is an antiferromagnet in 4 of 7, gave moments to 7 of 18 that have no magnetic order, and made weak magnets' moments several times too large. Its competing phases and elements may have used any of our builds. Put on one zero, their energies agreed within 0.13 meV per atom in nine of ten, but about one magnetic run in fifty ended in another state."}, "notes": ["The moments are spins alone, and a site's is that within a sphere whose radius is about 0.4 of its atom's shortest bond.", "A label such as Ba1 counts that element's sites, in the structure's order.", "The values with spin–orbit coupling rest on a further run, with no atom moved and the spins started along c. All the others leave it out.", "The polarisation is averaged over about 0.1 eV."], "caution": "Some of these results are doubtful; see the notes after them.", "values": {"magnetic_order": "ferromagnetic", "kind_of_order_is_decided_in_this_method": false, "net_moment_μB_per_formula_unit": 0.98, "magnetisation_T": 0.025, "site_moments_μB": {"Ba1": 0.03}, "spin_polarisation_at_fermi_level_percent": 88, "with_spin_orbit": {"net_spin_moment_μB_per_formula_unit": 0.96}, "without_it_on_the_same_k_points": {"net_spin_moment_μB_per_formula_unit": 0.96}, "list_of_orders": [{"order": "parallel spins", "energy_meV_per_magnetic_atom": 0}, {"order": "no moments", "energy_meV_per_magnetic_atom": 9.6}]}, "structure": {"cell": {"a": 8.131, "b": 9.285, "c": 14.434, "beta": 123.93}, "sites": [["Ba", "4e", 0.0966, 0.0553, 0.2387], ["Ba", "4e", 0.2317, 0.7002, 0.0687], ["Ba", "4e", 0.3833, 0.1757, 0.0689], ["Bi", "4e", 0.2938, 0.0993, 0.748], ["P", "2a", 0, 0, 0], ["Te", "2d", 0.5, 0, 0.5]], "relaxed_in": "r²SCAN+rVV10", "starting_structure": "a calculated one from the Alexandria database"}, "ground_state": {"method": "r²SCAN+rVV10", "program": "dft", "energy_above_hull_meV_per_atom": 86}, "notes_on_the_results": {"notes": ["A rougher run with slight opposed spins ended close enough in energy to parallel spins that those may not be the lowest, so the kind of order isn't decided.", "By their coarse meshes of k-points, the list's energies can be several meV off.", "DFT often gives a metal weak moments that the real one lacks, so this one's may not be real.", "This is the lowest state found from eight collinear starts. The list's distances and energies, per Ba, are from rougher runs with fewer k-points, on the structure relaxed from parallel spins. With the two compared states relaxed and with the full k-points, the best other state lies 9.5 meV per Ba higher. Most of the moment lies outside the spheres of the atoms that count as magnetic, so these energies aren't couplings between those atoms' spins. One rougher run, whose opposed spins are slight within the atomic spheres, ended 4.7 meV per Ba above parallel spins, and isn't counted among the other states. So parallel spins may lead by less or not at all.", "It isn't a half-metal: the minority spin has a gap of 1.11 eV, but the Fermi level lies 0.23 eV above it."]}}